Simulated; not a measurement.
{"formula": "AgNi2Cl6", "space_group": "P-31m", "property": "relaxed structure and formation energy", "method": {"name": "r²SCAN+U (U = 2.4 eV on Ni)", "program": "dft", "known_error": "On oxides and halides with a U in our tests, it missed measured formation enthalpies by 0.03 eV per atom and volumes by 1% on average. Its competing phases and elements may have used any of our builds. Put on one zero, their energies agreed within 0.13 meV per atom in nine of ten, but about one magnetic run in fifty ended in another state."}, "notes": ["A learned potential took the relaxation's first steps, and DFT finished it. No distortion of lower symmetry was looked for, except any that an order of spins or orbitals brings, so the crystal may be unstable against one.", "The hull is built from a list of measured and predicted phases of these elements, in the same method. Most of those were relaxed by a learned potential and then loosely by DFT, which in a few left the potential's cell as it was.", "The energies of the metals with a U, and of O₂, F₂ and Cl₂, each have a shift that is fitted to measured formation enthalpies.", "The states at the Fermi level are averaged over about 0.1 eV.", "The formation energy is relative to fcc Ag, Ni's fitted energy and Cl₂'s fitted energy.", "Our list of phases has no other structure of this formula, so none was compared.", "r²SCAN+U can choose the wrong magnetic order, or give one to a crystal that really has none."], "caution": "Some of these results are doubtful; see the notes after them.", "structure": {"cell": {"a": 6.11, "c": 5.723}, "sites": [["Ag", "1a", 0, 0, 0], ["Ni", "2d", "1/3", "2/3", 0.5], ["Cl", "6k", 0.3529, 0, 0.2663]], "relaxed_in": "r²SCAN+U (U = 2.4 eV on Ni)", "before_relaxation": {"source": "a calculated one from the Alexandria database", "space_group": "P-31m", "cell": {"a": 6.076, "c": 5.882}, "sites": [["Ag", "1a", 0, 0, 0], ["Ni", "2d", "1/3", "2/3", 0.5], ["Cl", "6k", 0.3596, 0, 0.2758]]}}, "values": {"formation_energy_eV_per_atom": -0.809, "energy_above_hull_meV_per_atom": 57, "band_gap_eV": 0.0, "states_at_fermi_level_per_eV_per_atom": 0.39, "unenhanced_sommerfeld_coefficient_mJ_per_K2_per_mol_of_atoms": 0.93, "density_g_per_cm3": 3.93, "volume_Å3_per_atom": 20.56, "magnetic_order": "ferrimagnetic", "kind_of_order_is_decided_in_this_method": true, "net_moment_μB_per_formula_unit": 3.0, "dimensions_of_bonding": 3, "is_polar": false, "nearest_neighbours_Å": {"Ni–Cl": 2.39, "Ag–Cl": 2.64}, "neighbours": {"Ag": "6 Cl at 2.64 Å [AgCl₆ octahedron]", "Ni": "6 Cl at 2.39 Å [NiCl₆ octahedron, angles 85 to 92°]", "Cl": "2 Ni at 2.39 Å (95° apart) and 1 Ag at 2.64 Å"}, "shortest_distances_of_other_pairs_Å": {"Ni–Ni": 3.53}, "lowest_mixture_of_other_formulas": [{"formula": "NiCl2", "space_group": "R-3m", "share_of_atoms": 0.667, "formation_energy_eV_per_atom": -1.044, "structure_is_from": "the Materials Project"}, {"formula": "AgCl2", "space_group": "C2/m", "share_of_atoms": 0.333, "formation_energy_eV_per_atom": -0.508, "structure_is_by_analogy": true}], "energy_above_that_mixture_meV_per_atom": 57}, "notes_on_the_results": {"notes": ["Through its 6 Cl, Ag shares corners with 12 Ni. Through its 6 Cl, Ni shares edges with 3 Ni, and corners with 6 Ag.", "The Ni ions lie on a symmetry axis and, by a rough count from the net moment, may have their d level partly filled, and no run started from a Jahn–Teller distortion that alternates from ion to ion. So r²SCAN+U could have missed a gap that needs such a distortion, or an order of the orbitals or charges.", "Occupations of the d shells' natural orbitals, out of 1 for each spin, with U = 2.4 eV on Ni: Ni, majority 1.00 × 3, 0.98 × 2 and minority 1.00 × 3, 0.19 × 2.", "The electrons with a U may settle in several states, and this is the lowest that a search found in this cell.", "The crystal comes out as a metal with its U, which suits insulators: a U favours moments, and an order of charges or orbitals that would open a gap can be missed."]}, "run_times": {"relaxation_and_ground_state": ["The learned potential PET-OMat, first guess at the structure, which DFT may not use (9 atoms): 9 s on 4 vCPUs (AMD EPYC).", "r²SCAN+U single point, 12 runs: from 10 s (9 atoms, 36 k-points, spin-polarised, light settings) to 56 s (18 atoms, 75 k-points, spin-polarised, light settings) on 4 vCPUs (Intel Xeon), summing to 4.0 min.", "r²SCAN+U single point, 9 runs (spin-polarised): from 10 s (9 atoms, 576 k-points) to 1.7 min (18 atoms, 324 k-points) on 16 vCPUs (Intel Xeon), summing to 4.6 min.", "r²SCAN+U search for the lowest filling of the orbitals, 2 runs (9 atoms, 3×3×3 k-mesh, spin-polarised, light settings): 12 to 17 s each on 4 vCPUs (Intel Xeon).", "r²SCAN+U relaxation, 2 runs (spin-polarised, 6 steps): 20 s (9 atoms, 252 k-points) and 64 s (18 atoms, 96 k-points) on 16 vCPUs (Intel Xeon).", "r²SCAN+U single point with band energies, 3 runs (9 atoms, 648 k-points, spin-polarised): from 19 s (bands at 19 k-points) to 27 s (bands at 138 k-points) on 16 vCPUs (Intel Xeon), summing to 68 s.", "Together these used 2.2 vCPU-hours."]}}